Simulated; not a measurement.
{"formula": "TlAgPdF6", "space_group": "P4_2nm", "property": "electric field gradients and quadrupole couplings", "method": {"name": "r²SCAN", "program": "dft", "known_error": "In our tests on 74 crystals, 83 quadrupole couplings of various elements lay typically 10% from the measured ones, and within 25% four times in five, though small ones can be far off."}, "notes": ["The gradients are for atoms at rest. Vzz is the tensor's principal value of largest size. A site's number counts its element's sites in the structure's order.", "Spin–orbit coupling is left out, which can move the gradients at and beside Tl. In our tests it moved some heavy elements' by next to nothing, and Bi's in Bi₂Se₃ by over half.", "We haven't compared a gradient at Tl with measurement, so the known error doesn't cover it.", "The remaining notes are on the crystal's structure and ground state.", "r²SCAN puts Cu's and Ag's filled d levels too high, so such a compound's gap is typically 1 to 2 eV too narrow, and can close."], "caution": "Some of these results are doubtful; see the notes after them.", "values": {"sites": {"Tl": {"Vzz_1e21_V_per_m2": 3.27, "asymmetry": 0.18}, "Ag": {"Vzz_1e21_V_per_m2": -0.84, "asymmetry": 0.56, "Vzz_axis": "at right angles to c (towards a neighbouring F)"}, "Pd": {"Vzz_1e21_V_per_m2": null}, "F1": {"Vzz_1e21_V_per_m2": 20.3, "asymmetry": 0.22}, "F2": {"Vzz_1e21_V_per_m2": 21.1, "asymmetry": 0.18}, "F3": {"Vzz_1e21_V_per_m2": 21.6, "asymmetry": 0.19}}}, "structure": {"cell": {"a": 5.389, "c": 10.61}, "sites": [["Tl", "2a", 0, 0, 0], ["Ag", "2a", 0, 0, 0.3175], ["Pd", "2a", 0, 0, 0.6605], ["F", "4c", 0.1661, 0.1661, 0.5228], ["F", "4c", 0.186, 0.186, 0.7863], ["F", "4c", 0.2453, 0.2453, 0.1677]], "relaxed_in": "r²SCAN", "starting_structure": "a calculated one from the Alexandria database"}, "ground_state": {"method": "r²SCAN", "program": "dft", "energy_above_hull_meV_per_atom": 63, "magnetic_order": "none"}, "notes_on_the_results": {"notes": ["In 10²¹ V/m², Vzz comes out as +2.49 (asymmetry 0.92) at Pd. That isn't given as a value, since it's what is left of large parts that cancel, on which our codes have disagreed.", "By Löwdin's projections, Ag's d orbitals hold 9.87 electrons, and dxy + dx²−y² − (dxz + dyz)/2 − dz² is +0.01, with z along the axis of Vzz. These counts move charge from anions to cations, so they compare only between sites with like neighbours, and to about 0.03 electron. A positive imbalance makes Vzz more positive, but uneven p orbitals, which aren't counted, often outweigh it.", "Where the asymmetry is near 1, Vzz's sign and axis say little."]}, "run_times": {"this_property": ["r²SCAN single point with electric field gradients (18 atoms, 128 k-points): 38 s on 4 vCPUs (Intel Xeon).", "r²SCAN single point (18 atoms, 128 k-points): 44 s on 4 vCPUs (Intel Xeon).", "Together these used 5.5 vCPU-minutes."]}}